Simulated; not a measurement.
{"formula": "Pd4PtZn5", "space_group": "P4/mmm", "property": "relaxed structure and formation energy", "method": {"name": "r²SCAN", "program": "dft", "known_error": "On alloys and other crystals with few anions or none in our tests, it missed measured formation enthalpies by 0.05 eV per atom and volumes by 1.5% on average. Its competing phases and elements may have used any of our builds. Put on one zero, their energies agreed within 0.13 meV per atom in nine of ten, but about one magnetic run in fifty ended in another state."}, "notes": ["A learned potential took the relaxation's first steps, and DFT finished it. No distortion of lower symmetry was looked for, except any that an order of spins or orbitals brings, so the crystal may be unstable against one.", "The values with spin–orbit coupling rest on a further run, with no atom moved. All the others leave it out.", "The hull is built from a list of measured and predicted phases of these elements, in the same method. Most of those were relaxed by a learned potential and then loosely by DFT, which in a few left the potential's cell as it was.", "In our tests the cohesive energies of 22 transition metals missed by 0.4 eV per atom on average, and a compound carries its elements' errors in proportion.", "The states at the Fermi level are averaged over about 0.1 eV.", "A label such as Pd1 counts that element's sites, in the structure's order.", "The formation energy is relative to fcc Pd (ferromagnetic in r²SCAN, unlike the real metal; the moments lower that metal by about 10 meV per Pd atom), fcc Pt and hcp Zn.", "Our list of phases has no other structure of this formula, so none was compared."], "values": {"formation_energy_eV_per_atom": -0.605, "energy_above_hull_meV_per_atom": 3, "cohesive_energy_eV_per_atom": 3.55, "band_gap_eV": 0.0, "states_at_fermi_level_per_eV_per_atom": 0.2, "unenhanced_sommerfeld_coefficient_mJ_per_K2_per_mol_of_atoms": 0.47, "density_g_per_cm3": 11.27, "volume_Å3_per_atom": 13.96, "magnetic_order": "none", "formation_energy_with_spin_orbit_eV_per_atom": -0.596, "band_gap_with_spin_orbit_eV": 0.0, "states_at_fermi_level_with_spin_orbit_per_eV_per_atom": 0.2, "dimensions_of_bonding": 3, "is_polar": false, "nearest_neighbours_Å": {"Pd–Zn": 2.63, "Pt–Zn": 2.66}, "neighbours": {"Pd1": "8 Zn (4 at 2.63 and 4 at 2.65 Å) and 4 Pd at 2.88 Å [cuboctahedron]", "Pd2": "8 Zn at 2.64 Å and 4 Pd at 2.88 Å [cuboctahedron]", "Pt": "8 Zn at 2.66 Å and 4 Pt at 2.88 Å [cuboctahedron]", "Zn1": "8 Pd at 2.64 Å and 4 Zn at 2.88 Å [cuboctahedron]", "Zn2": "4 Pd at 2.65 Å, 4 Pt at 2.66 Å and 4 Zn at 2.88 Å [cuboctahedron]", "Zn3": "8 Pd (4 at 2.63 and 4 at 2.64 Å) and 4 Zn at 2.88 Å [cuboctahedron]"}, "shortest_distances_of_other_pairs_Å": {"Pd–Pt": 3.4}, "lowest_mixture_of_other_formulas": [{"formula": "PdZn", "space_group": "P4/mmm", "share_of_atoms": 0.6, "formation_energy_eV_per_atom": -0.596, "structure_is_from": "the Materials Project"}, {"formula": "PdPtZn2", "space_group": "I4/mmm", "share_of_atoms": 0.4, "formation_energy_eV_per_atom": -0.626, "structure_is_from": "our own calculations"}], "energy_above_that_mixture_meV_per_atom": 3}, "structure": {"cell": {"a": 2.879, "c": 16.847}, "sites": [["Pd", "2g", 0, 0, 0.2017], ["Pd", "2g", 0, 0, 0.4004], ["Pt", "1a", 0, 0, 0], ["Zn", "1d", 0.5, 0.5, 0.5], ["Zn", "2h", 0.5, 0.5, 0.1012], ["Zn", "2h", 0.5, 0.5, 0.3006]], "relaxed_in": "r²SCAN", "before_relaxation": {"source": "a calculated one from the Alexandria database", "space_group": "P4/mmm", "cell": {"a": 2.915, "c": 17.03}, "sites": [["Pd", "2g", 0, 0, 0.2015], ["Pd", "2g", 0, 0, 0.4003], ["Pt", "1a", 0, 0, 0], ["Zn", "1d", 0.5, 0.5, 0.5], ["Zn", "2h", 0.5, 0.5, 0.1011], ["Zn", "2h", 0.5, 0.5, 0.3005]]}}, "notes_on_the_results": {"notes": ["The relaxed crystal is itself among the listed phases, one from Alexandria.", "No lower state came from starting with parallel spins."]}, "run_times": {"relaxation_and_ground_state": ["The learned potential PET-MAD, first guess at the structure, which DFT may not use (10 atoms): 8 s on 4 vCPUs (AMD EPYC).", "r²SCAN single point, 5 runs (10 atoms): from 9 s (64 k-points, spin-polarised) to 20 s (288 k-points, spin-polarised, light settings) on 4 vCPUs (AMD EPYC), summing to 81 s.", "r²SCAN relaxation (10 atoms, 324 k-points, 6 steps): 11 s on 16 vCPUs (AMD EPYC).", "r²SCAN single point with band energies (10 atoms, 392 k-points, bands at 175 k-points): 9 s on 16 vCPUs (AMD EPYC).", "r²SCAN single point with density of states (10 atoms, 162 k-points, 1,296-point k-mesh for the density of states): 16 s on 4 vCPUs (AMD EPYC).", "r²SCAN+SOC single point with density of states (10 atoms, 162 k-points, 1,296-point k-mesh for the density of states): 25 s on 16 vCPUs (AMD EPYC).", "Together these used 19 vCPU-minutes."]}}